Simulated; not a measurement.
{"formula": "C10H4BrFO3", "space_group": "P2_12_12_1", "property": "relaxed structure and formation energy", "method": {"name": "r²SCAN+rVV10", "program": "dft", "known_error": "On molecular and organic crystals with hydrogen in our tests, none with a Hubbard U, it put 14 formation energies 0.1 eV per atom below their measured enthalpies, and made volumes 5% too small, on average. Its competing phases and elements may have used any of our builds. Put on one zero, their energies agreed within 0.13 meV per atom in nine of ten, but about one magnetic run in fifty ended in another state."}, "notes": ["The hull is built from a list of measured and predicted phases of these elements, in the same method. Most of those were relaxed by a learned potential and then loosely by DFT, which in a few left the potential's cell as it was.", "The formation energy leaves out zero-point energy, which matters with so much hydrogen.", "The cohesive energy is relative to free atoms, and not to free molecules.", "An organic compound can lie far above the hull and still keep, since its bonds change only over high barriers.", "The groups are judged by their atoms' distances, and leave out bonds to metals.", "A label such as C1 counts that element's sites, in the structure's order.", "The formation energy is relative to graphite, H₂ molecules, O₂ molecules, solid Br₂ and F₂ molecules.", "Our list of phases has no other structure of this formula, so none was compared.", "In a crystal of molecules, the gap in r²SCAN+rVV10 was typically 35 to 45% narrower than by G₀W₀ in our tests."], "values": {"formation_energy_eV_per_atom": -0.295, "energy_above_hull_meV_per_atom": 320, "cohesive_energy_eV_per_atom": 5.42, "band_gap_eV": 2.99, "gap_is_direct": false, "least_direct_gap_eV": 3.04, "density_g_per_cm3": 2.09, "volume_Å3_per_atom": 11.34, "magnetic_order": "none", "covalent_groups_of_non_metals_per_formula_unit": {"C10H4BrFO3": 1}, "dimensions_of_bonding": 0, "is_polar": false, "nearest_neighbours_Å": {"C–H": 1.08, "C–O": 1.22, "C–F": 1.33, "C–C": 1.36, "C–Br": 1.88}, "neighbours": {"C1 and C9": "3 C at 1.36 to 1.47 Å", "C2 and C3": "1 O at 1.23 to 1.37 Å and 2 C at 1.39 to 1.47 Å", "C4": "2 C at 1.38 and 1.40 Å (119° apart) and 1 Br at 1.88 Å", "C5 and C6": "1 H at 1.08 to 1.09 Å and 2 C at 1.38 to 1.40 Å (C–C–C 117 to 120°)", "C7 and C8": "1 H at 1.08 to 1.10 Å, 1 O at 1.22 to 1.33 Å and 1 C at 1.36 to 1.46 Å (O–C–C 124°)", "C10": "1 F at 1.33 Å and 2 C at 1.38 and 1.40 Å", "H1, H2, H3 and H4": "1 C at 1.08 to 1.10 Å", "O1 and O3": "1 C at 1.22 to 1.23 Å", "O2": "2 C at 1.33 and 1.37 Å (119° apart)", "Br": "1 C at 1.88 Å", "F": "1 C at 1.33 Å"}, "lowest_mixture_of_other_formulas": [{"formula": "C", "share_of_atoms": 0.478}, {"formula": "(H3O)(HF)F", "space_group": "P2_1/c", "share_of_atoms": 0.184, "formation_energy_eV_per_atom": -1.46, "structure_is_from": "the Materials Project"}, {"formula": "(H3O)Br", "space_group": "R3m", "share_of_atoms": 0.175, "formation_energy_eV_per_atom": -0.827, "structure_is_from": "the Materials Project"}, {"formula": "CO2", "space_group": "Pa-3", "share_of_atoms": 0.145, "formation_energy_eV_per_atom": -1.384, "structure_is_from": "the Materials Project"}, {"formula": "Br2", "share_of_atoms": 0.018}], "energy_above_that_mixture_meV_per_atom": 320}, "structure": {"cell": {"a": 4.486, "b": 5.765, "c": 33.32}, "sites": [["C", "4a", -0.0041, 0.1053, 0.4406], ["C", "4a", 0.0834, 0.0429, 0.8859], ["C", "4a", 0.0573, 0.2599, 0.4071], ["C", "4a", 0.0862, 0.2829, 0.68], ["C", "4a", 0.1302, 0.6991, 0.8455], ["C", "4a", 0.1327, 0.6327, 0.6396], ["C", "4a", 0.14, 0.8988, 0.4441], ["C", "4a", 0.2269, 0.673, 0.0297], ["C", "4a", 0.2168, 0.8274, 0.8791], ["C", "4a", 0.2153, 0.4992, 0.672], ["H", "4a", 0.1028, 0.7761, 0.4682], ["H", "4a", 0.2345, 0.5324, 0.8402], ["H", "4a", 0.1665, 0.1573, 0.5352], ["H", "4a", 0.2411, 0.7966, 0.6331], ["O", "4a", 0.0713, 0.9465, 0.0978], ["O", "4a", 0.1543, 0.1763, 0.9185], ["O", "4a", 0.1981, 0.4483, 0.5013], ["Br", "4a", 0.224, 0.1097, 0.724], ["F", "4a", 0.0676, 0.4233, 0.1958]], "relaxed_in": "r²SCAN+rVV10", "before_relaxation": {"source": "a measured one from the Crystallography Open Database", "space_group": "P2_12_12_1", "cell": {"a": 4.633, "b": 5.784, "c": 33.713}, "sites": [["C", "4a", 0.0311, 0.0978, 0.4394], ["C", "4a", 0.0595, 0.049, 0.8856], ["C", "4a", 0.085, 0.2478, 0.4061], ["C", "4a", 0.1017, 0.2924, 0.68], ["C", "4a", 0.1088, 0.7095, 0.8447], ["C", "4a", 0.1538, 0.6356, 0.6394], ["C", "4a", 0.173, 0.8934, 0.4434], ["C", "4a", 0.1877, 0.6608, 0.0309], ["C", "4a", 0.1895, 0.8361, 0.8785], ["C", "4a", 0.2299, 0.5054, 0.6716], ["H", "4a", 0.125, 0.7974, 0.4653], ["H", "4a", 0.2005, 0.5664, 0.8389], ["H", "4a", 0.2153, 0.1959, 0.5344], ["H", "4a", 0.2435, 0.7803, 0.6343], ["O", "4a", 0.0412, 0.9347, 0.0991], ["O", "4a", 0.1237, 0.1802, 0.9182], ["O", "4a", 0.2458, 0.4556, 0.5025], ["Br", "4a", 0.2291, 0.1228, 0.7243], ["F", "4a", 0.0586, 0.4165, 0.1954]]}}, "measured": ["Measured at 100 K: a = 4.633 Å, b = 5.784 Å and c = 33.713 Å (Ishikawa, Acta Crystallographica E, 2015; COD 2240883). The relaxed volume is 4.6% smaller. In the measured cell, the relaxed fractional coordinates put every atom but H within 0.23 Å of its measured place, and every H within 0.32 Å. A measured place of H is often rough, above all where it was found with X-rays, which hardly see H and put it too near the atom that it is bonded to."], "notes_on_the_results": {"notes": ["DFT reaches this structure both by itself and after a learned potential has taken the relaxation's first steps. No distortion of lower symmetry was looked for, except any that an order of spins or orbitals brings, so the crystal may be unstable against one.", "The strongest bonds, judged by their lengths, form separate C₁₀H₄O₃BrF groups, and the shortest contact between those is H–O at 2.07 Å. Between atoms other than H it is C–O at 2.69 Å.", "No moments survive from a start with parallel spins.", "The band gap is indirect, from the zone-boundary point k = (0, 0.5, 0.5) to a point near k = (0.34, 0.5, 0). The least direct gap lies at a point near k = (0.24, 0.5, 0). Here k is in the reciprocal axes of the conventional cell."]}, "run_times": {"relaxation_and_ground_state": ["The learned potential PET-MAD, first guess at the structure, which DFT may not use (76 atoms): 41 s on 4 vCPUs (Intel Xeon).", "r²SCAN+rVV10 single point, 2 runs (76 atoms, 18 k-points, spin-polarised): 44 to 52 s each on 16 vCPUs (Intel Xeon).", "r²SCAN+rVV10 relaxation, 4 runs (76 atoms): from 74 s (18 k-points, 13 steps) to 2.0 min (20 k-points, 12 steps) on 16 vCPUs (Intel Xeon), summing to 5.8 min.", "r²SCAN+rVV10 single point with band energies, 3 runs (76 atoms, 20 k-points): from 28 s (bands at 25 k-points) to 60 s (bands at 41 k-points) on 16 vCPUs (Intel Xeon), summing to 2.0 min.", "Together these used 2.6 vCPU-hours."]}}